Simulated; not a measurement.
{"formula": "Cs2KMn(CN)6", "space_group": "P2_1/c", "property": "electronic permittivity and Born charges", "method": {"name": "HSE06 perturbation theory, with the ions held, on the structure from r²SCAN, in its magnetic order", "program": "dft", "known_error": "In our tests of HSE06 on 15 magnetic insulators, beside four in which it gave no value or didn't finish, the electronic permittivity was typically 6% from the measured one, and no crystal's mean error was much over 10%, except in two compounds of Eu, whose values were 20 and 51% too high."}, "notes": ["The indices and the reflectance, at normal incidence, hold well below the gap and above the vibrations, and the polarisability is by Clausius and Mossotti's relation. A single permittivity is a mean over directions, and the single index and the reflectance follow from the mean electronic permittivity. The principal indices are listed lowest first, and the birefringence is their spread.", "Tensors have x along a and y in the plane of a and b, and a Born tensor is that of the atom at its site's listed position, with a row for each direction of the field. An element's sites are numbered in the structure's order.", "The structure's stability wasn't tested in HSE06.", "The remaining notes are on the crystal's structure and ground state.", "r²SCAN can choose the wrong magnetic order, or give one to a crystal that really has none."], "caution": "Some of these results are doubtful; see the notes after them.", "structure": {"cell": {"a": 7.67, "b": 8.234, "c": 13.417, "beta": 123.38}, "sites": [["Cs", "4e", 0.2164, 0.0755, 0.7438], ["K", "2a", 0, 0, 0], ["Mn", "2d", 0.5, 0, 0.5], ["C", "4e", 0.2581, 0.1283, 0.4673], ["C", "4e", 0.3299, 0.7002, 0.9554], ["C", "4e", 0.4082, 0.0228, 0.3317], ["N", "4e", 0.1121, 0.2033, 0.4454], ["N", "4e", 0.2263, 0.6838, 0.4273], ["N", "4e", 0.3546, 0.0395, 0.2325]], "relaxed_in": "r²SCAN", "starting_structure": "a measured one from the Crystallography Open Database"}, "values": {"electronic_permittivity": 2.31, "refractive_index": 1.52, "principal_refractive_indices": [1.514, 1.518, 1.532], "birefringence": 0.018, "reflectance_below_the_gap": 0.043, "electronic_polarisability_Å3_per_formula_unit": 25.7, "electronic_permittivity_tensor": [[2.32, 0, 0.03], [0, 2.31, 0], [0.03, 0, 2.32]], "born_charges_e": [{"site": "Cs", "mean": 1.25, "tensor": [[1.27, 0.05, 0.07], [0.07, 1.26, 0.03], [-0.02, 0.1, 1.22]]}, {"site": "K", "mean": 1.31, "tensor": [[1.26, 0.11, -0.13], [-0.08, 1.37, 0.05], [0.13, 0.07, 1.32]]}, {"site": "Mn", "mean": 0.66, "tensor": [[0.5, 0.32, -0.08], [0.29, 0.76, 0.01], [-0.09, 0.04, 0.73]]}, {"site": "C1", "mean": 0.16, "tensor": [[0.26, -0.24, 0.13], [-0.21, 0.09, 0.07], [0.14, 0.06, 0.12]]}, {"site": "C2", "mean": 0.04, "tensor": [[0.08, -0.07, 0], [-0.04, 0.08, 0.02], [0.03, -0.02, -0.05]]}, {"site": "C3", "mean": 0.06, "tensor": [[0.07, 0, -0.06], [0, -0.03, -0.08], [-0.06, -0.08, 0.15]]}, {"site": "N1", "mean": -0.86, "tensor": [[-1.06, 0.31, -0.1], [0.27, -0.84, 0.04], [-0.13, 0.04, -0.68]]}, {"site": "N2", "mean": -0.82, "tensor": [[-0.78, -0.25, -0.1], [-0.22, -1.03, -0.19], [-0.09, -0.17, -0.65]]}, {"site": "N3", "mean": -0.81, "tensor": [[-0.7, 0.04, 0.15], [0.06, -0.6, 0.12], [0.12, 0.09, -1.14]]}]}, "ground_state": {"method": "r²SCAN", "program": "dft", "energy_above_hull_meV_per_atom": 135, "magnetic_order": "ferromagnetic", "kind_of_order_is_decided_in_this_method": false}, "notes_on_the_results": {"notes": ["Where the gap without exact exchange is narrow or closed, as it is here, HSE06's electronic permittivity can be far off.", "The remaining notes are on the crystal's structure and ground state.", "The magnetic order is undecided, since the lowest states are too close to rank with confidence. The spins lie 7.7 Å or more apart and hardly couple, so they would be paramagnetic at all but the lowest temperatures.", "Without a U, the gap in r²SCAN of a compound with moments on an open d shell can be several times too narrow."]}, "run_times": {"this_property": ["HSE06 single point (32 atoms, 12 k-points, spin-polarised): 2.3 min on 16 vCPUs (Intel Xeon).", "HSE06 DFPT permittivity and Born charges with their ground state (32 atoms, 12 k-points, further k-points of its own for the field's response, spin-polarised): 10 min on 32 vCPUs (Intel Xeon).", "Together these used 6.1 vCPU-hours."]}}